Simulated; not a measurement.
{"formula": "NaIn(TeO3)2", "space_group": "Pbca", "property": "band gap", "method": {"name": "HSE06, without phonons or spin–orbit coupling, but for the values that name the coupling", "program": "dft", "known_error": "In our tests on crystals other than halides to which it gave 4 to 6 eV, HSE06 missed 14 measured band gaps by 0.4 eV on average, nearly always too narrow, and 28 edges of absorption by as much, either way."}, "notes": ["The change that spin–orbit coupling makes to the gap is from HSE06 made self-consistent with it."], "structure": {"cell": {"a": 8.314, "b": 13.644, "c": 10.667}, "sites": [["Na", "8c", 0.1072, 0.1423, 0.2675], ["In", "8c", 0.2055, 0.0136, 0.0031], ["Te", "8c", 0.0305, 0.0813, 0.7183], ["Te", "8c", 0.1529, 0.745, 0.0176], ["O", "8c", 0.001, 0.5134, 0.6269], ["O", "8c", 0.0989, 0.7329, 0.6837], ["O", "8c", 0.1047, 0.5325, 0.1338], ["O", "8c", 0.1594, 0.1683, 0.0463], ["O", "8c", 0.1839, 0.5555, 0.8304], ["O", "8c", 0.236, 0.1385, 0.4757]], "relaxed_in": "r²SCAN", "starting_structure": "a measured one from the Crystallography Open Database"}, "values": {"band_gap_eV": 4.34, "gap_type": "direct", "valence_top_at": "Γ", "conduction_bottom_at": "Γ", "least_direct_gap_eV": 4.34, "band_gap_with_spin_orbit_eV": 4.29, "least_direct_gap_with_spin_orbit_eV": 4.29}, "ground_state": {"method": "r²SCAN", "program": "dft", "energy_above_hull_meV_per_atom": 0, "band_gap_eV": 3.55, "band_gap_with_spin_orbit_eV": 3.51, "magnetic_order": "none"}, "run_times": {"this_property": ["HSE06 single point with band energies (80 atoms, 4 k-points, bands at 6 k-points): 77 s on 32 vCPUs (AMD EPYC).", "HSE06 single point (80 atoms, 4 k-points): 53 s on 32 vCPUs (Intel Xeon).", "HSE06+SOC single point (80 atoms, 4 k-points): 9.3 min on 32 vCPUs (Intel Xeon).", "Together these used 6.1 vCPU-hours."]}}